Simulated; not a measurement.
{"formula": "Bi25FeO39", "space_group": "P1", "property": "refractive index and optical absorption", "method": {"name": "r²SCAN+U by independent particles, moved to HSE06's gap, without excitons, local fields, phonons or spin–orbit coupling", "program": "dft", "known_error": "We have no test on magnets, and in our tests on 54 other crystals with direct gaps over 1.2 eV, it missed the refractive index measured below the gap by 3% on average."}, "notes": ["In a magnet one shift for all transitions is crude, and those within an ion's own shell, which colour many such crystals, are missing. If p, d or f levels of Bi form a band edge, spin–orbit coupling mixes them, which can brighten a weak or forbidden transition, though not one that parity forbids.", "Spin–orbit coupling, which is left out, narrows the band gap by an estimated 0.22 eV, and may move the onsets by as much.", "The onsets share the error of HSE06's gap. In our tests on 44 magnetic insulators of 3d metals, HSE06 missed the measured gap, mostly an edge of absorption, by 0.7 eV on average, and was usually too wide.", "Coordinates of k are in the reciprocal axes of the conventional cell.", "The remaining notes are on the crystal's structure and ground state.", "In our tests on oxides, the gap in r²SCAN with a U missed measured ones by 0.5 eV on average, and was about as often too wide as too narrow.", "With spin–orbit coupling a gap in r²SCAN+U is usually too narrow, so it needn't be nearer the real one than the gap without.", "r²SCAN+U can choose the wrong magnetic order, or give one to a crystal that really has none."], "caution": "The crystal's structure or ground state is in some doubt; see the notes after the results.", "values": {"refractive_index_at_long_wavelengths": 2.35, "electronic_permittivity": 5.51, "refractive_index_at_589_nm": 2.45, "birefringence_at_long_wavelengths": 0.007, "birefringence_at_589_nm": 0.01, "abbe_number": 17, "onset_of_direct_absorption_at_1_per_μm_eV": 3.74, "onset_above_band_gap_eV": 0.42, "onset_of_direct_absorption_at_10_per_μm_eV": 4.02, "direct_absorption_at_589_nm_per_μm": 0, "efficiency_of_an_ideal_solar_cell_0.5_μm_thick_by_direct_absorption_percent": 0.5}, "structure": {"cell": {"a": 8.887, "b": 8.921, "c": 14.414, "alpha": 90.49, "beta": 90.36, "gamma": 109.79}, "sites": [["Bi", "1a", 0, 0, 0], ["Bi", "1a", -0.01, 0.3261, 0.5183], ["Bi", "1a", 0.0308, 0.6729, 0.6738], ["Bi", "1a", 0.0937, 0.623, 0.9246], ["Bi", "1a", 0.1634, 0.8282, 0.1888], ["Bi", "1a", 0.2047, 0.1939, 0.3291], ["Bi", "1a", 0.2453, 0.0738, 0.5764], ["Bi", "1a", 0.2569, 0.7327, 0.4355], ["Bi", "1a", 0.2846, 0.4204, 0.7581], ["Bi", "1a", 0.3454, 0.046, 0.8391], ["Bi", "1a", 0.3504, 0.3796, 0.0089], ["Bi", "1a", 0.4433, 0.5926, 0.2379], ["Bi", "1a", 0.49, 0.828, 0.6708], ["Bi", "1a", 0.4946, 0.4812, 0.5019], ["Bi", "1a", 0.5026, 0.8368, 0.0179], ["Bi", "1a", 0.541, 0.185, 0.1676], ["Bi", "1a", 0.5926, 0.12, 0.4165], ["Bi", "1a", 0.6538, 0.3269, 0.6891], ["Bi", "1a", 0.7099, 0.6761, 0.851], ["Bi", "1a", 0.7538, 0.2558, 0.9381], ["Bi", "1a", 0.798, 0.929, 0.2475], ["Bi", "1a", 0.8203, 0.866, 0.51], ["Bi", "1a", 0.843, 0.5467, 0.3376], ["Bi", "1a", 0.9153, 0.0823, 0.7454], ["Bi", "1a", 0.9971, 0.359, 0.1577], ["Fe", "1a", 0.7666, 0.6034, 0.0903], ["O", "1a", 0.0087, 0.1048, 0.2117], ["O", "1a", 0.0164, 0.6071, 0.4571], ["O", "1a", 0.0899, 0.316, 0.033], ["O", "1a", 0.1557, 1.0016, 0.7071], ["O", "1a", 0.1839, 0.6657, 0.7817], ["O", "1a", 0.1971, 0.1483, 0.9043], ["O", "1a", 0.2109, 0.6628, 0.2732], ["O", "1a", 0.2584, 0.7218, 0.5933], ["O", "1a", 0.2652, 0.8315, 0.9737], ["O", "1a", 0.2743, 0.3145, 0.593], ["O", "1a", 0.293, 0.3559, 0.2216], ["O", "1a", 0.3096, 0.0343, 0.2795], ["O", "1a", 0.3198, 0.5276, 0.4203], ["O", "1a", 0.3323, 0.5265, 0.9018], ["O", "1a", 0.3862, 0.6044, 0.0928], ["O", "1a", 0.4486, 0.2848, 0.4048], ["O", "1a", 0.4567, 0.2937, 0.7885], ["O", "1a", 0.4763, 0.9263, 0.1482], ["O", "1a", 0.4805, 0.0977, 0.6043], ["O", "1a", 0.4895, 0.5904, 0.7091], ["O", "1a", 0.5197, 0.1104, 0.9624], ["O", "1a", 0.5748, 0.8015, 0.5374], ["O", "1a", 0.651, 0.5063, 0.1972], ["O", "1a", 0.663, 0.502, 0.9809], ["O", "1a", 0.69, 0.6428, 0.4049], ["O", "1a", 0.6877, 0.1816, 0.2803], ["O", "1a", 0.702, 0.1604, 0.7724], ["O", "1a", 0.7574, 0.3284, 0.4715], ["O", "1a", 0.7688, 0.2242, 0.0928], ["O", "1a", 0.7829, 0.8214, 0.0948], ["O", "1a", 0.7698, 0.8494, 0.7226], ["O", "1a", 0.8127, 0.529, 0.7836], ["O", "1a", 0.825, 0.0414, 0.9188], ["O", "1a", 0.8197, 0.0204, 0.4035], ["O", "1a", 0.8832, 0.098, 0.5926], ["O", "1a", 0.9568, 0.7928, 0.9043], ["O", "1a", 0.9577, 0.7945, 0.2856], ["O", "1a", 0.9657, 0.419, 0.6476], ["O", "1a", 0.9758, 0.5903, 0.099]], "relaxed_in": "r²SCAN+U (U = 2.5 eV on Fe)", "starting_structure": "a calculated one from the Materials Project"}, "ground_state": {"method": "r²SCAN+U", "program": "dft", "energy_above_hull_meV_per_atom": 5, "magnetic_order": "ferromagnetic", "kind_of_order_is_decided_in_this_method": false}, "notes_on_the_results": {"notes": ["Every transition is moved up by 0.71 eV, which makes the least direct gap 3.55 eV, as in HSE06. The band gap in HSE06 is 3.33 eV, and without phonons nothing is absorbed between the two. The calculated cell is nearly 2 copies of a smaller one, whose bands it folds together, so the least direct gap here may be an indirect gap of that smaller cell.", "The transition across r²SCAN+U's least direct gap, at the zone-boundary point k = (0.5, −0.5, 0) in this cell's folded zone, is weak: its Kane energy 2|p|²/m is 0.09 eV, as a mean over polarisations. That is summed over the 2 transitions within about 0.03 eV of the lowest. The first transition at that point whose mean Kane energy is 1 eV or more lies 0.58 eV higher.", "The polarisations' onsets lie close together: their spread, from where one reaches 1 per μm to where all do, is 0.02 eV.", "Up to 11 eV, the mean ε₂, smoothed by 0.1 eV, has a peak of 8.2 at 6.2 eV.", "The remaining notes are on the crystal's structure and ground state.", "The magnetic order is undecided, since the lowest states are too close to rank with confidence. The spins lie 8.9 Å or more apart and hardly couple, so they would be paramagnetic at all but the lowest temperatures.", "The ground state's band edges weren't searched for again with spin–orbit coupling, so its gap with that may be too wide."]}, "run_times": {"this_property": ["HSE06 single point with band energies (65 atoms, 4 k-points, bands at 1 k-point, spin-polarised): 3.7 min on 32 vCPUs (Intel Xeon).", "r²SCAN+U single point with independent-particle optics (65 atoms, 48 k-points, 537 bands, k·p interpolation between the k-points, spin-polarised): 12 min on 16 vCPUs (AMD EPYC).", "r²SCAN+U single point with independent-particle optics (65 atoms, 48 k-points, 1 k-point for the optics, 112 empty bands, spin-polarised): 21 min on 16 vCPUs (AMD EPYC).", "Together these used 11 vCPU-hours."]}}